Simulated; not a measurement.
{"formula": "BiHgF5", "space_group": "C2/c", "property": "refractive index and optical absorption", "method": {"name": "r²SCAN by independent particles, moved to HSE06's gap, without excitons, local fields, phonons or spin–orbit coupling", "program": "dft", "known_error": "In our tests on 54 crystals with direct gaps over 1.2 eV, it missed the refractive index measured below the gap by 3% on average, while Abbe numbers were about a quarter too high, and absorption near the edge was often only half the measured."}, "notes": ["If p, d or f levels of Bi and Hg form a band edge, spin–orbit coupling mixes them, which can brighten a weak or forbidden transition, though not one that parity forbids, and can shrink the spread between polarisations.", "The onsets share the error of HSE06's gap. In our tests on 56 compounds of Tl, Pb or Bi, HSE06 without spin–orbit coupling missed the measured gap by 0.5 eV on average, and was usually too wide.", "Coordinates of k are in the reciprocal axes of the conventional cell.", "The remaining notes are on the crystal's structure and ground state.", "Without spin–orbit coupling, the gap in r²SCAN of a compound of Pb, Bi or Po can be far wider than the real one, as it is in PbTe and Bi₂Te₃.", "With spin–orbit coupling a gap in r²SCAN is usually too narrow, so it needn't be nearer the real one than the gap without."], "caution": "Some of these results are doubtful; see the notes after them.", "values": {"refractive_index_at_long_wavelengths": 1.77, "electronic_permittivity": 3.14, "refractive_index_at_589_nm": 1.8, "refractive_index_at_589_nm_by_polarisation": {"at 28° from a": 1.76, "along b": 1.79, "at 33° from c": 1.85}, "birefringence_at_long_wavelengths": 0.081, "birefringence_at_589_nm": 0.088, "abbe_number": 36, "onset_of_direct_absorption_at_1_per_μm_eV": 4.93, "onset_above_band_gap_eV": 0.36, "onset_of_direct_absorption_at_10_per_μm_eV": 5.41, "direct_absorption_at_589_nm_per_μm": 0, "efficiency_of_an_ideal_solar_cell_0.5_μm_thick_by_direct_absorption_percent": 0.0}, "structure": {"cell": {"a": 7.303, "b": 6.898, "c": 8.235, "beta": 95.33}, "sites": [["Bi", "4e", 0, 0.4612, 0.25], ["Hg", "4a", 0, 0, 0], ["F", "4e", 0, 0.1416, 0.25], ["F", "8f", 0.091, 0.3435, 1.0109], ["F", "8f", 0.2161, 0.1489, 0.6648]], "relaxed_in": "r²SCAN", "starting_structure": "a calculated one from the Alexandria database"}, "ground_state": {"method": "r²SCAN", "program": "dft", "energy_above_hull_meV_per_atom": 75, "magnetic_order": "none"}, "notes_on_the_results": {"notes": ["Every transition is moved up by 1.08 eV, which makes the least direct gap 4.58 eV, as in HSE06. That is also its band gap, to within 0.02 eV.", "The transition across r²SCAN's least direct gap, at the zone-boundary point k = (0.5, 0.5, 0), is forbidden or nearly so: its Kane energy 2|p|²/m is under 0.01 eV. The first transition at that point whose mean Kane energy is 1 eV or more lies 0.87 eV higher.", "Direct absorption that is under 1 per μm, but can still matter in a thick piece, begins at the least direct gap of 4.58 eV.", "Some polarisation reaches 1 per μm at 4.86 eV, and at 5.21 eV all of them do, a spread of 0.35 eV. The first polarisation lies along b and the last at 32° from c, 90° apart.", "Up to 12 eV, the mean ε₂, smoothed by 0.1 eV, has a peak of 4.0 at 8.4 eV.", "Spin–orbit coupling, which is left out, narrows the least direct gap by 0.16 eV, and may move the onsets by as much.", "The remaining notes are on the crystal's structure and ground state.", "The crystal's relaxation moved far from the starting structure."]}, "run_times": {"this_property": ["HSE06 single point with band energies (14 atoms, 30 k-points, bands at 5 k-points): 25 s on 16 vCPUs (Intel Xeon).", "r²SCAN single point with independent-particle optics (14 atoms, 96 k-points, 48-point k-mesh for the optics, 114 bands, k·p interpolation between the k-points): 43 s on 4 vCPUs (Intel Xeon).", "r²SCAN single point with independent-particle optics (14 atoms, 96 k-points, 1 k-point for the optics, 26 empty bands): 17 s on 4 vCPUs (Intel Xeon).", "Together these used 11 vCPU-minutes."]}}